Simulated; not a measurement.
{"formula": "BaLaCdTaO6", "space_group": "Cm", "property": "Bader charges", "method": {"name": "r²SCAN, with Bader's analysis of the density", "program": "our DFT code", "known_error": "In our tests on over 100 crystals, our DFT code's and VASP's mean charges of an element differed by 0.01 e in the median, and by about 0.3 e at most, in perchlorates, where our DFT code's match a calculation with all the electrons."}, "notes": ["A Bader charge is not an oxidation state: in a salt it's usually smaller, and in an alloy it also counts how the atoms share the space.", "Our own script averages the atoms' charges, and gives any maximum of the density on a bond between two like atoms of a non-metal or metalloid to those atoms.", "The values leave out spin–orbit coupling.", "The remaining notes are on the crystal's structure and ground state.", "In a wide-gap oxide of Ti, V, Nb, Ta, Mo or W, the gap in r²SCAN is typically 0 to 15% below the measured edge of absorption, by our tests."], "values": {"mean_charges_e": {"Ba": 1.58, "La": 2.16, "Cd": 1.32, "Ta": 2.96, "O": -1.34}, "mean_basin_volumes_Å3": {"Ba": 22.0, "La": 19.2, "Cd": 13.7, "Ta": 8.9, "O": 13.4}}, "structure": {"cell": {"a": 10.1, "b": 5.89, "c": 5.916, "beta": 124.93}, "sites": [["Ba", "2a", 0, 0, 0], ["La", "2a", 0.498, 0, 0.4728], ["Cd", "2a", 0.2508, 0, 0.7444], ["Ta", "2a", 0.7494, 0, 0.2474], ["O", "2a", 0.5193, 0, 0.899], ["O", "2a", 0.9775, 0, 0.545], ["O", "4b", 0.1904, 0.2793, 0.4349], ["O", "4b", 0.2966, 0.2463, 0.0833]], "relaxed_in": "r²SCAN", "starting_structure": "a calculated one from the Alexandria database"}, "ground_state": {"method": "r²SCAN", "program": "our DFT code", "energy_above_hull_meV_per_atom": 32, "magnetic_order": "none"}, "run_times": {"this_property": ["Our DFT code, r²SCAN single point with Bader charges (10 atoms, 294 k-points): 20 s on 4 vCPUs (AMD EPYC)."]}}